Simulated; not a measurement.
{"formula": "SrLaMgTaO6", "space_group": "Pc", "property": "point defect", "of": {"defect": "Al on Mg's site"}, "method": {"name": "DD-RSH-CAM supercell at one k-point, with the atoms held where r²SCAN left them after a search in PBEsol, and corrected for its size", "program": "VASP 6.6.1, with our DFT code for the band gap and the permittivities, and pydefect 0.10.1 for the correction", "known_error": "Seventeen donors' levels were 0.19 eV from measured ones on average, but the six deeper than 0.1 eV were 0.4 off and the worst 1.7."}, "notes": ["Charges from +1 to −1 were calculated, in a supercell of 80 atoms whose images lie 11.3 Å apart. There, at one mean-value k-point, away from Γ, VASP relaxed eleven defect structures with PBEsol, and then, with r²SCAN, the best at each charge that the defect held. A relaxation stops, often at its first step in the second functional, once it is predicted to gain under 4 meV more in the first or 8 meV in the second, and that gain is counted. One that runs out of steps may have up to 50 meV left. The size correction (after Kumagai and Oba) uses a static permittivity of 23 to 25 by axis.", "Only the nearest neighbours are listed, so longer bonds may be left out.", "The remaining notes are on the crystal's structure and ground state.", "In a wide-gap oxide of Ti, V, Nb, Ta, Mo or W, the gap in r²SCAN is typically 0 to 15% below the measured edge of absorption, by our tests."], "caution": "Some of these results are doubtful; see the notes after them.", "values": {"host_band_gap_eV": 7.18, "stable_charges": [1, 0], "further_charges_may_be_stable": true, "transition_levels": [{"charges": "+1/0", "above_valence_band_eV": 6.07, "below_conduction_band_eV": 1.12}]}, "structure": {"cell": {"a": 5.629, "b": 5.666, "c": 9.751, "beta": 125.24}, "sites": [["Sr", "2a", 0, 0.2248, 0], ["La", "2a", 0.4856, 0.2854, 0.4982], ["Mg", "2a", 0.2448, 0.248, 0.7501], ["Ta", "2a", 0.7448, 0.247, 0.2497], ["O", "2a", 0.0004, 0.4804, 0.7882], ["O", "2a", 0.068, 0.0427, 0.2914], ["O", "2a", 0.4407, 0.4652, 0.2169], ["O", "2a", 0.5013, 0.0345, 0.7092], ["O", "2a", 0.5651, 0.2691, 0.0067], ["O", "2a", 0.9074, 0.2355, 0.4943]], "relaxed_in": "r²SCAN", "starting_structure": "a calculated one from the Materials Project"}, "ground_state": {"method": "r²SCAN", "program": "our DFT code", "energy_above_hull_meV_per_atom": 0, "magnetic_order": "none"}, "notes_on_the_results": {"notes": ["VASP then ran DD-RSH-CAM on three of the defect's structures and on the perfect cell, with the atoms held. Those are the states that were stable in r²SCAN or might become so, and the hybrid hasn't tested any other charge. The valence-band top is the perfect cell's highest level, moved by r²SCAN's step from its k-point to the true top, and the gap of 7.2 eV is DD-RSH-CAM's by our DFT code. These values leave out spin–orbit coupling, which narrows the ground state's gap by 0.04 eV. DD-RSH-CAM's share of exact exchange falls from 100% at short range to 24% at long range, which is the inverse of the crystal's electronic permittivity, and is half way between at 0.3 Å. Where a band edge is made of d levels whose shell isn't full, DD-RSH-CAM's gap can be far too wide: by 1 to 3 eV in the monoxides from MnO to NiO (Liu et al., 2020, J. Phys.: Condens. Matter 32, 015502). In our tests it is 0.7 eV too wide in TiO₂, whose shell is empty, and in LiCoO₂, whose cobalt has no moment, it is 6.5 eV where HSE06 gives 4.2.", "As the Fermi level rises through the gap, the defect's charge goes from +1 to 0. (+1/0) lies 6.07 eV above the valence-band top and 1.12 eV below the conduction-band bottom. No negative state was found to be stable in the gap (but no starting structure put a second electron into the first one's distortion).", "Counting from the valence-band top, the study from r²SCAN's energies, in HSE06's gap of 5.8 eV, has (+1/0) at 4.95 eV. That puts (+1/0) 0.85 eV below HSE06's conduction-band bottom. That study's energy at a charge of 0 isn't plain r²SCAN's, whose self-interaction tends to spread a carrier. The trapped electron's energy is taken from its orbital, as calculated in the same structure without that carrier.", "At a charge of +1, it has 6 O at 1.97 Å, where Mg had 6 O at 2.09 Å. At a charge of 0, with one unpaired electron and 79% of the atoms' spin on one Ta, it has 6 O at 1.91 to 1.98 Å, where Mg had 6 O at 2.09 Å.", "With self-interaction taken out, the study in r²SCAN traps an electron 0.85 eV from the conduction-band bottom, at a charge of 0. Methods can differ by half an eV or more on such a carrier, even on one structure.", "Much of the conduction-band bottom lies on La, whose 4f levels r²SCAN misplaces, so the defect's levels are less sure than usual."]}, "run_times": {"this_property": ["Our DFT code, r²SCAN DFPT permittivity and Born charges with their ground state (20 atoms, 36 k-points, further k-points of its own for the field's response): 15 s on 16 vCPUs (AMD EPYC).", "Our DFT code, RPA@r²SCAN dielectric matrix at one q-point with its ground state (20 atoms, 2 k-points, 1,059 empty bands, 150 eV screening cutoff): 20 s on 16 vCPUs (AMD EPYC).", "Our DFT code, DD-RSH-CAM single point (20 atoms, 24 k-points): 66 s on 16 vCPUs (AMD EPYC).", "Our DFT code, DD-RSH-CAM's screened stand-in single point with band energies (20 atoms, 24 k-points, bands at 2 k-points): 1.8 min on 16 vCPUs (AMD EPYC).", "Our DFT code, r²SCAN single point (20 atoms, 36 k-points): 13 s on 4 vCPUs (Intel Xeon).", "Our DFT code, HSE06 single point with band energies (20 atoms, 24 k-points, bands at 2 k-points): 91 s on 16 vCPUs (AMD EPYC).", "Our DFT code, r²SCAN single point with band energies (20 atoms, 80 k-points, bands at 4 k-points): 25 s on 4 vCPUs (Intel Xeon).", "Our DFT code, r²SCAN DFPT Γ-point phonons, permittivity and Born charges with their ground state (20 atoms, 36 k-points, further k-points of its own for the field's response): 65 s on 16 vCPUs (AMD EPYC).", "pydefect, finite-size charge corrections, 18 runs: 2 to 3 s each on 4 vCPUs, summing to 40 s.", "Its runs, timed or not, include those on the perfect crystal, and the semilocal search for the defect's structures."]}}